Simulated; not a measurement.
{"formula": "KNa3Cu2P2", "space_group": "Pm", "property": "refractive index and optical absorption", "method": {"name": "r²SCAN by independent particles, moved to HSE06's gap, without excitons, local fields, phonons or spin–orbit coupling", "program": "dft", "known_error": "In our tests on 54 crystals with direct gaps over 1.2 eV, it missed the refractive index measured below the gap by 3% on average, while Abbe numbers were about a quarter too high, and absorption near the edge was often only half the measured."}, "notes": ["The onsets share the error of HSE06's gap. In our tests on 80 compounds of Cu or Ag, HSE06 missed the measured gap by 0.35 eV on average, and was usually too narrow."], "structure": {"cell": {"a": 5.546, "b": 5.277, "c": 5.972, "beta": 103.94}, "sites": [["K", "1a", 0, 0, 0], ["Na", "1a", 0.3582, 0, 0.6699], ["Na", "1b", 0.0891, 0.5, 0.3703], ["Na", "1b", 0.7329, 0.5, 0.6896], ["Cu", "2c", 0.553, 0.2529, 0.1894], ["P", "1a", 0.7849, 0, 0.4536], ["P", "1b", 0.317, 0.5, 0.923]], "relaxed_in": "r²SCAN", "starting_structure": "a calculated one from the Open Quantum Materials Database"}, "values": {"refractive_index_at_long_wavelengths": 2.68, "electronic_permittivity": 7.25, "refractive_index_at_589_nm": 3.65, "refractive_index_at_589_nm_by_polarisation": {"at 36° from a": 2.67, "at 50° from c": 3.16, "along b": 5.11}, "birefringence_at_long_wavelengths": 0.694, "birefringence_at_589_nm": 2.443, "abbe_number": null, "onset_of_direct_absorption_at_1_per_μm_eV": 1.83, "onset_above_band_gap_eV": 0.5, "onset_of_direct_absorption_at_10_per_μm_eV": 2.07, "direct_absorption_at_589_nm_per_μm": 11, "efficiency_of_an_ideal_solar_cell_0.5_μm_thick_by_direct_absorption_percent": 17.5}, "ground_state": {"method": "r²SCAN", "program": "dft", "energy_above_hull_meV_per_atom": 27, "magnetic_order": "none"}, "notes_on_the_results": {"notes": ["Every transition is moved up by 0.63 eV, which makes the least direct gap 1.83 eV, as in HSE06. The band gap in HSE06 is 1.33 eV, and without phonons nothing is absorbed between the two.", "The transition across r²SCAN's least direct gap, at Γ, is allowed: its Kane energy 2|p|²/m is 2.29 eV, as a mean over polarisations.", "Some polarisation reaches 1 per μm at 1.83 eV, and at 2.07 eV all of them do, a spread of 0.24 eV. The first polarisation lies along b and the last at 28° from a, 90° apart.", "Up to 9 eV, the mean ε₂, smoothed by 0.1 eV, has peaks of 8.8 at 2.3 eV and 9.0 at 4.1 eV.", "Light of 589 nm lies above the direct gap, so the index there is the real part of a complex one, which we haven't tested and which can change fast with the wavelength. The mean index doesn't rise from 656 nm to 486, where it is 3.44 and 2.72, so it has no Abbe number.", "The mean indices, the absorption, its onsets and the efficiency are from n and k averaged over the three principal polarisations, whose permittivities are the eigenvalues of the complex tensor. The electronic permittivity is the mean of those eigenvalues in the static limit, and so needn't be the mean index squared. At 589 nm the three polarisations have indices of 2.67, 3.16 and 5.11, and coefficients 4πk/λ of 3.8, 1.6 and 29 per μm. The onsets that are given for single polarisations are for linear ones, which needn't be these. Where the polarisations differ much, a real film or powder can be far from their mean, depending on its grains' size and orientation.", "Sunlight (AM1.5G) offers 35.2 mA/cm² above the band gap of 1.33 eV, of which a film 500 nm thick on a mirror, with no reflection at its front, absorbs 18.7 by direct transitions. With only the radiative loss of a perfect absorber with that gap, a film's efficiency would be 17.5%. With so indirect a gap a real film also absorbs with a phonon's help, as silicon does, and could be far more efficient.", "The remaining notes are on the crystal's structure and ground state.", "At its size, the gap in r²SCAN is typically 20 to 40% too narrow, by our tests, and can be under half the real one."]}, "run_times": {"this_property": ["HSE06 single point with band energies (8 atoms, 90 k-points, bands at 5 k-points): 31 s on 16 vCPUs (Intel Xeon).", "r²SCAN single point with independent-particle optics (8 atoms, 200 k-points, 100-point k-mesh for the optics, 75 bands, k·p interpolation between the k-points): 42 s on 4 vCPUs (AMD EPYC).", "r²SCAN single point with independent-particle optics (8 atoms, 200 k-points, 1 k-point for the optics, 12 empty bands): 24 s on 4 vCPUs (AMD EPYC).", "Together these used 13 vCPU-minutes."]}}